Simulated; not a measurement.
{"formula": "ReOF3", "space_group": "P4_2/mnm", "property": "band gap", "method": {"name": "HSE06, without phonons or spin–orbit coupling, but for the values that name the coupling", "program": "dft", "known_error": "In our tests HSE06 closed several narrow gaps, of up to 0.3 eV, and an optical one of 0.75 eV. A zero can also be false where the real crystal has a lower symmetry."}, "notes": ["The calculation keeps the crystal's symmetry, so it could miss a gap that needs orbitals or charges to order, or atoms to pair."], "caution": "The crystal's structure or ground state is in some doubt; see the notes after the results.", "values": {"band_gap_eV": 0.0, "band_gap_with_spin_orbit_eV": 0.0}, "structure": {"cell": {"a": 8.145, "c": 3.698}, "sites": [["Re", "4f", 0.1116, 0.1116, 0], ["O", "4g", 0.389, 0.611, 0], ["F", "4g", 0.1389, 0.8611, 0], ["F", "8i", 0.1045, 0.3383, 0]], "relaxed_in": "r²SCAN+rVV10", "starting_structure": "a guess, made by putting other elements into another crystal's structure, and relaxing or resizing it with learned potentials"}, "ground_state": {"method": "r²SCAN+rVV10", "program": "dft", "energy_above_hull_meV_per_atom": 25, "band_gap_eV": 0.0, "band_gap_with_spin_orbit_eV": 0.0, "magnetic_order": "none"}, "notes_on_the_results": {"notes": ["When HSE06 is made self-consistent with spin–orbit coupling, there is still no gap.", "The remaining notes are on the crystal's structure and ground state.", "In our runs, under 1% of the halogen-rich crystals that began from a measured structure were metals without moments. So the real crystal may distort, split its valences or take moments, and have a gap, though HSE06 seldom opened one in such a metal's own structure.", "Spin–orbit coupling takes the ground state's density of states at the Fermi level from 0.25 to 0.19 per eV per atom."]}, "run_times": {"this_property": ["HSE06 single point, 2 runs (20 atoms, 64 k-points): 33 to 42 s each on 16 vCPUs.", "r²SCAN+SOC single point with band energies (20 atoms, 108 k-points, with a search for the band edges over many further k-points): 14 s on 16 vCPUs (Intel Xeon).", "HSE06+SOC single point (20 atoms, 64 k-points): 6.0 min on 16 vCPUs (Intel Xeon).", "r²SCAN single point (20 atoms, 32 k-points): 8 s on 4 vCPUs (Intel Xeon).", "r²SCAN single point (20 atoms, 350 k-points): 11 s on 16 vCPUs (Intel Xeon).", "r²SCAN single point with band energies (20 atoms, 192 k-points, bands at 118 k-points): 19 s on 16 vCPUs (Intel Xeon).", "Together these used 2.1 vCPU-hours."]}}